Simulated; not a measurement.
{"formula": "ScBO3", "space_group": "R-3c", "property": "infrared spectrum", "method": {"name": "r²SCAN, from the harmonic vibrations at Γ and the Born charges", "program": "dft", "known_error": "In our tests of r²SCAN on 200 measured infrared and Raman lines of 41 crystals, half of the frequencies were within 1.6% and nine in ten within 7%, soft ones worst, but no intensity was compared with a measurement."}, "notes": ["By symmetry, the optical modes are A1g + 4Eg, seen in Raman spectra alone; 3A2u + 5Eu, seen in infrared spectra alone; and 2A1u + 3A2g, seen in neither.", "The lines are at their harmonic, transverse frequencies. Stability away from Γ wasn't calculated. Only some are described one by one, mostly the strongest. Intensities are areas, averaged over directions and for a mole of the formula as it's written. A relative one has the largest as 100, and is null where symmetry forbids the line. Brackets give the direction of the field that is absorbed. Only the main shares of the kinetic energy are given. A line with no motion named may still stretch bonds.", "The remaining notes are on the crystal's structure and ground state.", "The gap in r²SCAN is typically 20 to 30% too narrow, by our tests."], "values": {"infrared_active_lines": 8, "strongest_line_cm-1": 1212, "its_intensity_km_per_mol": 2880, "total_intensity_km_per_mol": 5541, "highest_polar_longitudinal_frequency_cm-1": 1383, "lines": [{"frequency_cm-1": 188, "symmetry": "Eu (⊥ c)", "relative_intensity": 6, "raman_active": false, "kinetic_energy": "O 62%, Sc 37%"}, {"frequency_cm-1": 228, "symmetry": "A2u (∥ c)", "relative_intensity": 9, "raman_active": false, "kinetic_energy": "O 61%, Sc 36%"}, {"frequency_cm-1": 340, "symmetry": "Eu (⊥ c)", "relative_intensity": 46, "raman_active": false, "kinetic_energy": "O 53%, Sc 42%", "motion": "stretches Sc–O"}, {"frequency_cm-1": 349, "symmetry": "A2u (∥ c)", "relative_intensity": 14, "raman_active": false, "kinetic_energy": "O 72%, Sc 20%", "motion": "turns BO₃ groups"}, {"frequency_cm-1": 630, "symmetry": "Eu (⊥ c)", "relative_intensity": 4, "raman_active": false, "kinetic_energy": "O 90%", "motion": "bends BO₃ groups"}, {"frequency_cm-1": 708, "symmetry": "A2u (∥ c)", "relative_intensity": 12, "raman_active": false, "kinetic_energy": "B 79%, O 21%", "motion": "bends BO₃ groups"}, {"frequency_cm-1": 1212, "symmetry": "Eu (⊥ c)", "relative_intensity": 100, "raman_active": false, "kinetic_energy": "B 75%, O 24%", "motion": "stretches B–O antisymmetrically"}, {"frequency_cm-1": 1235, "symmetry": "Eg", "relative_intensity": null, "raman_active": true, "kinetic_energy": "B 76%, O 24%", "motion": "stretches B–O antisymmetrically"}], "all_absorbing_lines_cm-1": [188, 228, 274, 340, 349, 630, 708, 1212], "their_relative_intensities": [6, 9, 1, 46, 14, 4, 12, 100]}, "structure": {"cell": {"a": 4.763, "c": 15.301}, "sites": [["Sc", "6b", 0, 0, 0], ["B", "6a", 0, 0, 0.25], ["O", "18e", 0.2893, 0, 0.25]], "relaxed_in": "r²SCAN", "starting_structure": "a measured one from the Crystallography Open Database"}, "ground_state": {"method": "r²SCAN", "program": "dft", "energy_above_hull_meV_per_atom": 0, "magnetic_order": "none"}, "notes_on_the_results": {"notes": ["The Born charges, as means over directions and each element's atoms, are 4.03 for Sc, 2.33 for B and −2.12 for O."]}, "run_times": {"this_property": ["r²SCAN DFPT Γ-point phonons, permittivity and Born charges with their ground state (10 atoms, 108 k-points): 95 s on 16 vCPUs (AMD EPYC)."]}}